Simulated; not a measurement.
{"formula": "Pm2O3", "space_group": "C2/m", "property": "band gap", "method": {"name": "HSE06, without phonons or spin–orbit coupling", "program": "our DFT code", "known_error": "In our tests on crystals other than halides to which it gave 4 to 6 eV, HSE06 missed 14 measured band gaps by 0.4 eV on average, nearly always too narrow, and 28 edges of absorption by as much, either way."}, "notes": ["HSE06's band edges were sought on its k-mesh, at points where the ground state's bands lie at or near their edges, and where its own levels pointed to a narrower gap. So a place that symmetry doesn't fix is usually taken from those bands, and is only rough.", "Real 4f levels can lie within the gap, and absorb light below it.", "Coordinates of k are in the reciprocal axes of the conventional cell.", "The remaining notes are on the crystal's structure and ground state.", "Pm is calculated as trivalent, with its 4f electrons held in the core, so their moment and levels are left out. Its PAW file is pslibrary's, regenerated with an added f projector that was set by agreement with VASP."], "caution": "The crystal's structure or ground state is in some doubt; see the notes after the results.", "values": {"band_gap_eV": 5.18, "gap_type": "indirect", "valence_top_at": "Γ", "conduction_bottom_at": "zone-boundary point k = (1, 0, 0)", "least_direct_gap_eV": 5.32, "least_direct_gap_at": "near k = (0.88, 0, −0.06)"}, "structure": {"cell": {"a": 14.33, "b": 3.651, "c": 8.932, "beta": 99.88}, "sites": [["Pm", "4i", 0.1348, 0, 0.4883], ["Pm", "4i", 0.1903, 0, 0.1378], ["Pm", "4i", 0.4662, 0, 0.1883], ["O", "2a", 0, 0, 0], ["O", "4i", 0.0266, 0, 0.6557], ["O", "4i", 0.297, 0, 0.3737], ["O", "4i", 0.3247, 0, 0.0273], ["O", "4i", 0.371, 0, 0.7148]], "relaxed_in": "r²SCAN", "starting_structure": "a calculated one from the Open Quantum Materials Database"}, "ground_state": {"method": "r²SCAN", "program": "our DFT code", "energy_above_hull_meV_per_atom": 11, "band_gap_eV": 4.2, "magnetic_order_without_4f_moments": "none"}, "notes_on_the_results": {"notes": ["The remaining notes are on the crystal's structure and ground state.", "The crystal lies 11 meV per atom above another structure of this formula, one from the Materials Project in space group Ia-3."]}, "run_times": {"this_property": ["Our DFT code, HSE06 single point with band energies (15 atoms, 25 k-points, bands at 9 k-points): 2.7 min on 16 vCPUs (AMD EPYC)."]}}